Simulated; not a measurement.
{"formula": "SrCaMgF6", "space_group": "P-31c", "property": "Seebeck coefficient against doping and temperature", "of": {"carriers": "holes"}, "method": {"name": "Boltzmann equation at a constant relaxation time, on HSE06's bands with spin–orbit coupling, as our own script fitted them to its levels and r²SCAN's", "program": "The DFT code and BoltzTraP2 26.3.1", "known_error": "In our only tests with gaps over 1 eV in r²SCAN, on three oxides and TiCoSb, whose gaps reach 2.2 eV, it fell short of all 14 measured coefficients, typically by a third. Our checks add no k-points between the lines that a note describes, so a value can occasionally be off by several times what they show, above all where many bands cross near an edge, as in a supercell."}, "notes": ["Each mass is that of one parabolic band with as many holes and the same conductivity or Seebeck coefficient.", "The values without an axis are for grains of all orientations side by side.", "While one sign of carrier conducts, the coefficient depends on how the relaxation time changes with energy, and not on its length. The second set of values has scattering in proportion to the density of states, which in doped crystals missed measurements by more, nearly always falling short, and sometimes had the wrong sign.", "Doping only moves the Fermi level in the static crystal's bands, which is crude at 10²¹ per cm³. Phonon drag and polarons are left out, and whether the crystal can be so doped or so heated isn't calculated.", "The remaining notes are on the crystal's structure and ground state.", "The gap of a halide in r²SCAN is typically 25 to 35% too narrow, by our tests."], "caution": "Some of these results are doubtful; see the notes after them.", "structure": {"cell": {"a": 5.596, "c": 10.064}, "sites": [["Sr", "2b", 0, 0, 0], ["Ca", "2c", "1/3", "2/3", 0.25], ["Mg", "2d", "2/3", "1/3", 0.25], ["F", "12i", 0.0335, 0.372, 0.6405]], "relaxed_in": "r²SCAN", "starting_structure": "a calculated one from the Alexandria database"}, "values": {"net_doping_per_cm3": [1e+18, 1e+19, 1e+20, 1e+21], "seebeck_coefficient_microvolt_per_K": {"300 K": [868, 670, 471, 274], "600 K": [910, 712, 513, 314], "900 K": [932, 733, 535, 336]}, "seebeck_coefficient_with_scattering_by_density_of_states_microvolt_per_K": {"300 K": [866, 668, 470, 277], "600 K": [916, 718, 519, 320], "900 K": [934, 736, 537, 338]}, "seebeck_coefficient_by_axis_microvolt_per_K": {"a": {"300 K": [871, 673, 474, 275], "600 K": [913, 715, 516, 317], "900 K": [950, 752, 554, 355]}, "c": {"300 K": [867, 668, 470, 274], "600 K": [null, null, null, null], "900 K": [null, null, null, null]}}, "conductivity_over_relaxation_time_1e18_per_ohm_m_s": {"300 K": [0.0016, 0.016, 0.16, 1.6], "600 K": [null, null, null, null], "900 K": [null, null, null, null]}, "conductivity_over_relaxation_time_by_axis_1e18_per_ohm_m_s": {"a": {"300 K": [0.00067, 0.0067, 0.067, 0.66], "600 K": [0.00052, 0.0052, 0.052, 0.51], "900 K": [0.00044, 0.0044, 0.044, 0.44]}, "c": {"300 K": [0.0035, 0.035, 0.35, 3.4], "600 K": [null, null, null, null], "900 K": [null, null, null, null]}}, "fermi_level_below_the_valence_band_top_eV": {"300 K": [-0.21, -0.15, -0.09, -0.03], "600 K": [-0.47, -0.35, -0.23, -0.11], "900 K": [-0.73, -0.55, -0.37, -0.19]}, "conductivity_mass_in_electron_masses": {"300 K": [17, 17, 17, 18], "600 K": [null, null, null, null], "900 K": [null, null, null, null]}, "seebeck_mass_in_electron_masses": {"300 K": [18, 18, 18, 18], "600 K": [13, 13, 13, 12], "900 K": [9.9, 9.9, 9.9, 9.7]}, "highest_power_factor_over_relaxation_time_1e10_W_per_m_K2_s": {"300 K": 12, "600 K": null, "900 K": null}, "doping_at_that_power_factor_per_cm3": {"300 K": 1e+21, "600 K": null, "900 K": null}, "seebeck_coefficient_at_that_power_factor_microvolt_per_K": {"300 K": 274, "600 K": null, "900 K": null}, "gap_of_these_bands_eV": 9.06}, "ground_state": {"method": "r²SCAN", "program": "dft", "energy_above_hull_meV_per_atom": 79, "magnetic_order": "none"}, "notes_on_the_results": {"notes": ["The holes are so heavy that they may hop rather than move in bands, which the calculation assumes.", "The bands are r²SCAN's, corrected by a fit to HSE06's own levels at 36 k-points. Near the edges the fit misses a point that is left out of it by about 1 meV, on average.", "The bands have a gap of 9.06 eV, against a gap of 7.67 eV in r²SCAN with spin–orbit coupling.", "Within 0.3 eV of their top, the valence bands have maxima at Γ (one valley), at L (one valley, 0.03 eV lower), at Γ (one valley, 0.04 eV lower), at a point near k = (0.67, −0.33, 0.31) (2 valleys, 0.05 eV lower) and further off at other points. Here k is in the reciprocal axes of the conventional cell. Valleys with a barrier of under 15 meV between them count as one. Where two bands cross, the interpolation can make the crossing look like a valley.", "The sums count the calculated bands' states within 1.2 eV of the band edges, with BoltzTraP2's limit on the Fermi function's argument (fd._FD_XMAX) set to 60. For the second set, our script finds the mean squared velocity at each energy in bins of 0.005 meV, on up to eight randomly shifted k-meshes.", "BoltzTraP2 interpolated the bands from 150 k-points that symmetry leaves distinct, and misses further points near the edges by about 2 meV. The crystal's lattice planes lie up to 10.1 Å apart, so each k-point near a band edge was put on a line of 16 across the zone, at right angles to those planes. As a check, the sums were repeated with lines of half as many, and with a Fourier series that is smoother from one line to the next, each time with other random shifts. That changes the given tables of Seebeck coefficients and conductivities by 5% or less, with a coefficient's size taken as at least 86 μV/K and at most 500. Any that it changes by over 5%, or doesn't give, is null, as is an axis's coefficient wherever its conductivity is. So is any mass or power factor that rests on one, or itself changes by over 10%, or whose best doping isn't settled.", "The highest power factor is sought among the dopings of 10¹⁷ to 10²¹ per cm³ that give the coefficient the carriers' own sign, and leave the Fermi level within 0.5 eV of the gap. At 300 K it is still rising at one of those limits."]}, "run_times": {"this_property": ["r²SCAN+SOC single point with band energies, 3 runs (18 atoms, 48 k-points): from 14 s (bands at 6 k-points) to 57 s (bands at 57 k-points) on 16 vCPUs (Intel Xeon), summing to 89 s.", "Gaussian-process model of a hybrid's correction to the bands, 3 runs: 2 to 3 s each on 4 vCPUs (AMD EPYC), summing to 7 s.", "HSE06+SOC single point with band energies, 3 runs (18 atoms, 18 k-points, light settings): from 72 s to 5.7 min (both of those: bands at 9 k-points) on 16 vCPUs, summing to 10 min.", "r²SCAN+SOC single point with band energies, 2 runs (18 atoms, 48 k-points, bands at 56 k-points): 26 to 27 s each on 16 vCPUs (Intel Xeon).", "BoltzTraP2, band interpolation and Boltzmann transport, 3 runs (18 atoms): from 32 s to 35 s (both of those: 27 bands, 150 irreducible k-points) on 4 vCPUs (AMD EPYC), summing to 1.7 min.", "BoltzTraP2, band interpolation and search for valleys (18 atoms, 27 bands, 44 irreducible k-points): 3 s on 4 vCPUs (AMD EPYC).", "Together these used 3.5 vCPU-hours."]}}